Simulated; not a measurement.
{"formula": "Na2LuMoO4(PO4)", "space_group": "Ibca", "property": "point defect", "of": {"defect": "Zr on Lu's site"}, "method": {"name": "r²SCAN supercell at one k-point, searched from several starting structures in PBEsol, corrected for its size, and set against HSE06's band edges", "program": "VASP 6.6.1, with our DFT code for the band edges and the permittivity, and pydefect 0.10.1 for the correction"}, "notes": ["Charges from +1 to −1 were calculated, in a supercell of 104 atoms whose images lie 11.3 Å apart. There, at one mean-value k-point, away from Γ, VASP relaxed eleven defect structures with PBEsol, and then, with r²SCAN, the best at each charge that the defect held. A relaxation stops, often at its first step in the second functional, once it is predicted to gain under 4 meV more in the first or 8 meV in the second, and that gain is counted. One that runs out of steps may have up to 50 meV left. The size correction (after Kumagai and Oba) uses a static permittivity of 6 to 26 by axis.", "Only the nearest neighbours are listed, so longer bonds may be left out. In such a compound of Mo, HSE06's gap may be too wide as well as too narrow, and the levels' depths err with it. The edges' error also passes into the formation energies of charged states, and of those with a shallow or localised carrier.", "The remaining notes are on the crystal's structure and ground state.", "In a wide-gap oxide of Ti, V, Nb, Ta, Mo or W, the gap in r²SCAN is typically 0 to 15% below the measured edge of absorption, by our tests."], "caution": "Some of these results are doubtful; see the notes after them.", "structure": {"cell": {"a": 6.772, "b": 11.962, "c": 17.936}, "sites": [["Na", "16f", 0.0077, 0.0588, 0.1536], ["Lu", "8d", 0.25, 0.3207, 0], ["Mo", "8e", 0, 0.25, 0.3239], ["P", "8d", 0.25, 0.0676, 0], ["O", "16f", 0.0387, 0.1296, 0.7701], ["O", "16f", 0.0728, 0.1482, 0.0069], ["O", "16f", 0.214, 0.2278, 0.3802], ["O", "16f", 0.2402, 0.009, 0.5684]], "relaxed_in": "r²SCAN", "starting_structure": "a calculated one from the Materials Project"}, "values": {"host_band_gap_eV": 5.71, "stable_charges": [1, 0], "further_charges_may_be_stable": true, "transition_levels": [{"charges": "+1/0", "above_valence_band_eV": 3.84, "below_conduction_band_eV": 1.87, "kind": "electron localised at the defect"}], "formation_energy_with_fermi_level_at_valence_band_top_eV": {"+1": -3.56, "0": 0.28}, "formation_energy_with_fermi_level_in_mid_gap_eV": -0.71, "growth_for_these_energies": {"favours_the_defect": "most", "chemical_potentials_from_elements_at_0_K_eV": {"Zr": -5.89, "Lu": -6.49}, "in_equilibrium_with": ["the phases into which the crystal would decompose, in its place", "solid LuPO₄ from the Materials Project", "solid Na₂MoO₄ from the Materials Project", "solid MoO₂ from the Materials Project", "solid ZrO₂ from the Materials Project", "solid Na₃Lu(PO₄)₂ (structure by analogy)", "solid NaZr₂(PO₄)₃ from the Materials Project"]}, "unpaired_electrons": {"+1": 0, "0": 1}, "capture_of_a_carrier": {"charge_before": 0, "captures": "hole", "zero_phonon_line_eV": 3.84, "relaxation_energy_eV": 1.45, "mean_phonon_energy_meV": 76, "huang_rhys_factor": 19.2, "classical_barrier_to_nonradiative_capture_eV": 0.99, "emission_peak_if_radiative_eV": 2.39, "emission_width_at_300_K_eV": 0.82}}, "ground_state": {"method": "r²SCAN", "program": "our DFT code", "energy_above_hull_meV_per_atom": 19, "magnetic_order": "none"}, "notes_on_the_results": {"notes": ["Aligned by the mean electrostatic potential, HSE06's valence-band top lies 0.80 eV below r²SCAN's, and its conduction-band bottom 0.37 eV above r²SCAN's, whose gap is 4.55 eV with the supercell's settings. Unless it is said below, a deep level stays put while those edges move, so its depth changes by that edge's shift.", "At the level (+1/0) the electron is localised on a single Mo (one with 4 O neighbours). Its energy is taken from the orbital that it fills, in the distorted cell with that orbital empty, since r²SCAN would spread it out, and moves with the conduction-band bottom from r²SCAN to HSE06. It isn't known whether the defect can turn negative, since no starting structure put a second electron into the first one's distortion.", "At a charge of +1, it has 8 O at 2.12 to 2.33 Å, where Lu had 8 O at 2.22 to 2.39 Å. At a charge of 0 the defect has the localised electron. 69% of its orbital is on one Mo, with 9% on one O nearby. The Mo's 4 bonds to O, of 1.75 to 1.81 Å, lengthen by between 0.03 and 0.11 Å. Farther out, two Na at 4.09 to 4.24 Å move most, by 0.24 to 0.31 Å inwards.", "These energies put the crystal 19 meV per atom above its competing phases of other formulas, which is within the functional's error, so it is taken as level with them, which narrows the chemical potentials' range or fixes them.", "At a charge of 0 the defect can capture a hole from the valence-band top, which frees 3.84 eV. The atoms then move, by 3.3 amu^½ Å in mass-weighted distance, and give 1.45 eV to phonons, so the emission peaks at 2.39 eV. Of that relaxation, 0.46 eV is the correction for the cell's size, mostly for the ions' polarisation beyond it. The motion and its forces are only those within the cell. By the forces that set off that motion, the phonons' mean energy is 76 meV, and so the Huang–Rhys factor is 19. That makes the band 0.78 eV wide at half its height in the cold, and 0.82 eV at 300 K. The two states' parabolas cross 0.99 eV up, which is the classical barrier to capture without light. Any error in HSE06's gap passes into these energies. Stiff modes rule the phonons' mean energy, so the Huang–Rhys factor is a lower bound. This isn't the light of a transition within Zr's own d or f shells, which wasn't calculated. The hole is taken from its band's edge, though by this method it first traps itself in this crystal, by 0.95 eV, which would lower the zero-phonon line by as much. In our tests in GaN, this method's emission peaks were 0.15 to 0.9 eV too low.", "Where Zr has a partly filled d or f shell, its levels are less sure, since r²SCAN misplaces such a shell. At a charge of −1 the extra electrons spread widely from each of the search's usual starting structures that settled in PBEsol, whose conduction band lies too low. So four distorted starting structures were relaxed again at a k-point where that band lies 0.07 eV higher. None gave a settled structure with those electrons localised in the gap. A DX centre isn't ruled out.", "By this method an electron also traps itself in the perfect crystal, by 1.40 eV, so no more than the rest of its depth binds it to the defect.", "O₂ is taken as no richer than at 1000 K and 1 bar, and all else is at 0 K. With the Fermi level less than 3.56 eV above the valence-band top its energy is below zero, so it would form until it had pushed the Fermi level back."], "on_the_method": {"known_error": "Twenty donors' levels were 0.15 eV from measured ones on average, but the seven deeper than 0.1 eV were 0.4 off and the worst 1.4; formation energies were 0.5 eV off for Schottky and Frenkel pairs, nearly all in halides, and a like calculation of neutral oxygen vacancies was 0.8 eV off."}}, "run_times": {"this_property": ["Our DFT code, r²SCAN single point (52 atoms, 16 k-points): 37 s on 4 vCPUs (Intel Xeon).", "Our DFT code, HSE06 single point with band energies (52 atoms, 16 k-points, bands at 2 k-points): 4.6 min on 32 vCPUs (Intel Xeon).", "Our DFT code, r²SCAN single point with band energies (52 atoms, 45 k-points, bands at 4 k-points): 22 s on 16 vCPUs (Intel Xeon).", "Our DFT code, r²SCAN DFPT Γ-point phonons, permittivity and Born charges with their ground state (52 atoms, 16 k-points, further k-points of its own for the field's response): 9.2 min on 16 vCPUs (Intel Xeon).", "pydefect, finite-size charge corrections, 15 runs: 2 to 4 s each on 4 vCPUs (AMD EPYC), summing to 38 s.", "Its runs, timed or not, include those on the perfect crystal, and any on an element, but not those behind its hull of competing phases."]}}